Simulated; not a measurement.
{"formula": "YInO3", "space_group": "P6_3cm", "property": "relaxed structure and formation energy", "method": {"name": "r²SCAN", "program": "dft", "known_error": "On oxides and halides in our tests, it missed measured formation enthalpies by 0.07 eV per atom and volumes by 1% on average. Its competing phases and elements may have used one too. Put on one zero, their energies agreed within 0.13 meV per atom in nine of ten, but about one magnetic run in fifty ended in another state."}, "notes": ["The hull is built from a list of measured and predicted phases of these elements, in the same method. Most of those were relaxed by a learned potential and then loosely by DFT, which in a few left the potential's cell as it was.", "In our tests the cohesive energies of 22 transition metals missed by 0.4 eV per atom on average, and a compound carries its elements' errors in proportion.", "A label such as Y1 counts that element's sites, in the structure's order.", "The formation energy is relative to hcp Y (ferromagnetic in r²SCAN, unlike the real metal; the moments lower that metal by about 40 meV per Y atom), tetragonal In and O₂ molecules.", "The gap in r²SCAN is typically 20 to 30% too narrow, by our tests."], "structure": {"cell": {"a": 6.288, "c": 12.27}, "sites": [["Y", "2a", 0, 0, 0], ["Y", "4b", "1/3", "2/3", 0.0356], ["In", "6c", 0.3334, 0, 0.2702], ["O", "2a", 0, 0, 0.3022], ["O", "4b", "1/3", "2/3", 0.2422], ["O", "6c", 0.3059, 0, 0.0991], ["O", "6c", 0.3622, 0, 0.4397]], "relaxed_in": "r²SCAN", "before_relaxation": {"source": "a measured one from the Crystallography Open Database", "space_group": "P6_3cm", "cell": {"a": 6.26, "c": 12.249}, "sites": [["Y", "2a", 0, 0, 0], ["Y", "4b", "1/3", "2/3", 0.0312], ["In", "6c", 0.334, 0, 0.2664], ["O", "2a", 0, 0, 0.2803], ["O", "4b", "1/3", "2/3", 0.2344], ["O", "6c", 0.309, 0, 0.0966], ["O", "6c", 0.3679, 0, 0.4361]]}}, "values": {"formation_energy_eV_per_atom": -2.857, "energy_above_hull_meV_per_atom": 4, "cohesive_energy_eV_per_atom": 5.87, "band_gap_eV": 2.64, "gap_is_direct": false, "least_direct_gap_eV": 2.86, "density_g_per_cm3": 5.97, "volume_Å3_per_atom": 14.01, "magnetic_order": "none", "dimensions_of_bonding": 3, "is_polar": true, "nearest_neighbours_Å": {"In–O": 2.09, "Y–O": 2.28}, "neighbours": {"Y1 and Y2": "7 O at 2.28 to 2.53 Å", "In": "5 O at 2.09 to 2.13 Å [InO₅ trigonal bipyramid]", "O1 and O2": "3 In at 2.12 to 2.13 Å and 1 Y at 2.43 to 2.53 Å", "O3 and O4": "1 In at 2.09 to 2.11 Å and 3 Y at 2.28 to 2.40 Å"}, "shortest_distances_of_other_pairs_Å": {"Y–In": 3.51, "In–In": 3.63, "Y–Y": 3.63}, "lowest_mixture_of_other_formulas": [{"formula": "In2O3", "space_group": "Ia-3", "share_of_atoms": 0.5, "formation_energy_eV_per_atom": -1.851, "structure_is_from": "the Materials Project"}, {"formula": "Y2O3", "space_group": "Ia-3", "share_of_atoms": 0.5, "formation_energy_eV_per_atom": -3.871, "structure_is_from": "the Materials Project"}], "energy_above_that_mixture_meV_per_atom": 4}, "measured": ["Measured at an unlisted temperature: a = 6.260 Å and c = 12.249 Å (Pistorius and Kruger, Journal of Inorganic and Nuclear Chemistry 38, 1471, 1976; COD 4031663). The relaxed volume is 1.1% larger. In the measured cell, the relaxed fractional coordinates put every atom within 0.21 Å of its measured place.", "Measured: band gap 3.8 eV (powder, diffuse reflectance edge).", "Measured: volume 13.86 Å³/atom (diffraction)."], "notes_on_the_results": {"notes": ["DFT reaches this structure both by itself and after a learned potential has taken the relaxation's first steps. No distortion of lower symmetry was looked for, except any that an order of spins or orbitals brings, so the crystal may be unstable against one.", "Through its 7 O, each Y shares edges with 6 Y and 3 In, and corners with 3 In. Through its 5 O, In shares edges with 3 Y, and corners with 3 Y and 6 In (In–O–In 117°).", "Learned potentials relaxed some other structures of this formula and put them higher, and DFT didn't calculate them, so one may still be lower. The nearest are in space groups P6_3/mmc, Pnma and R-3c, and are estimated to lie about 25, 45 and 155 meV per atom higher.", "The relaxed crystal is itself among the listed phases, one from the Materials Project, and the Materials Project or the COD lists a sample in its space group.", "No moments survive from a start with parallel spins.", "The band gap is indirect, from a point near k = (0.38, 0, 0) to Γ. The least direct gap lies at Γ. Here k is in the reciprocal axes of the conventional cell."]}, "run_times": {"relaxation_and_ground_state": ["r²SCAN single point, 3 runs (30 atoms): from 16 s (32 k-points, spin-polarised) to 53 s (108 k-points) on 4 vCPUs, summing to 85 s.", "r²SCAN relaxation, 2 runs (30 atoms, 32 k-points, 5 steps): 6 to 7 s each on 16 vCPUs (AMD EPYC).", "r²SCAN single point with band energies (30 atoms, 32 k-points, bands at 40 k-points): 26 s on 16 vCPUs (Intel Xeon).", "r²SCAN single point with band energies (30 atoms, 32 k-points, bands at 13 k-points): 50 s on 4 vCPUs (Intel Xeon).", "Together these used 19 vCPU-minutes."]}}